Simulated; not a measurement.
{"formula": "C11H9BrN2O2", "space_group": "P-1", "property": "Bader charges", "method": {"name": "r²SCAN+rVV10, with Bader's analysis of the density", "program": "our DFT code", "known_error": "In our tests on over 100 crystals, our DFT code's and VASP's mean charges of an element differed by 0.01 e in the median, and by about 0.3 e at most, in perchlorates, where our DFT code's match a calculation with all the electrons."}, "notes": ["Sites are numbered by element in the order of the structure's list, and are given only where an element's atoms differ by 0.05 e or more.", "A Bader charge is not an oxidation state: in a salt it's usually smaller, and in an alloy it also counts how the atoms share the space.", "Our own script averages the atoms' charges, and gives any maximum of the density on a bond between two like atoms of a non-metal or metalloid to those atoms.", "The remaining notes are on the crystal's structure and ground state.", "In a crystal of molecules, the gap in r²SCAN+rVV10 was typically 35 to 45% narrower than by G₀W₀ in our tests."], "values": {"mean_charges_e": {"C": 0.32, "H": 0.19, "O": -1.22, "N": -1.32, "Br": -0.11}, "charges_of_unlike_sites_e": {"C1": 0.91, "C2": -0.02, "C3": 0.71, "C4": 0.12, "C5": -0.02, "C6": 0.02, "C7": 1.49, "C8": 0.0, "C9": -0.12, "C10": 0.02, "C11": 0.38, "H1": 0.07, "H2": 0.05, "H3": 0.05, "H4": 0.06, "H5": 0.09, "H6": 0.49, "H7": 0.65, "H8": 0.11, "H9": 0.12}, "mean_basin_volumes_Å3": {"C": 9.6, "H": 5.5, "O": 15.8, "N": 16.3, "Br": 37.8}}, "structure": {"cell": {"a": 5.205, "b": 10.125, "c": 11.05, "alpha": 70.28, "beta": 75.69, "gamma": 75.5}, "sites": [["C", "2i", 0.0008, 0.2071, 0.408], ["C", "2i", 0.0789, 0.5003, 0.7615], ["C", "2i", 0.0962, 0.4452, 0.3384], ["C", "2i", 0.1348, 0.3056, 0.4192], ["C", "2i", 0.2155, 0.9388, 0.1663], ["C", "2i", 0.2411, 0.0775, 0.0913], ["C", "2i", 0.3045, 0.2651, 0.5186], ["C", "2i", 0.354, 0.8652, 0.269], ["C", "2i", 0.4141, 0.1404, 0.1222], ["C", "2i", 0.4444, 0.9285, 0.7766], ["C", "2i", 0.4751, 0.0678, 0.7013], ["H", "2i", 0.0321, 0.5572, 0.1461], ["H", "2i", 0.0831, 0.8856, 0.1447], ["H", "2i", 0.1518, 0.5847, 0.7758], ["H", "2i", 0.1329, 0.134, 0.0112], ["H", "2i", 0.251, 0.4237, 0.731], ["H", "2i", 0.2263, 0.0627, 0.5863], ["H", "2i", 0.3231, 0.4868, 0.4226], ["H", "2i", 0.3117, 0.8764, 0.7546], ["H", "2i", 0.3275, 0.7582, 0.3251], ["O", "2i", 0.214, 0.5399, 0.3486], ["O", "2i", 0.4187, 0.3562, 0.527], ["N", "2i", 0.1079, 0.8766, 0.5983], ["N", "2i", 0.3272, 0.13, 0.5992], ["Br", "2i", 0.4665, 0.3286, 0.0208]], "relaxed_in": "r²SCAN+rVV10", "starting_structure": "a measured one from the Crystallography Open Database"}, "ground_state": {"method": "r²SCAN+rVV10", "program": "our DFT code", "energy_above_hull_meV_per_atom": 278, "magnetic_order": "none"}, "notes_on_the_results": {"notes": ["The remaining notes are on the crystal's structure and ground state.", "Its volume ends 7% smaller than in the measured structure from which it began. The calculation leaves out thermal and zero-point expansion."]}, "run_times": {"this_property": ["Our DFT code, r²SCAN+rVV10 single point with Bader charges (50 atoms, 84 k-points): 32 s on 16 vCPUs (AMD EPYC)."]}}